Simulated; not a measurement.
{"property": "core-level binding energies and their shifts (XPS)", "surface": "bare θ-TaN(0001), ending in Ta", "species": "SiMe3Cl (chlorotrimethylsilane), after a reaction on the surface. It is split into C2H6Si (bonded to the surface's Ta), CH3 (bonded to the surface's Ta) and Cl (bonded to the surface's Ta). Within the adsorbate 1 Si–C and 1 Si–Cl bonds opened.", "structure_from": "r²SCAN+rVV10 in our DFT code relaxed it, after a search with a learned potential. That search was for the whole adsorbate and met this product on the way, so other products may lie lower, and the barrier to it wasn't calculated. In that functional it lies at -3.77 eV from the clean slab and the free adsorbate.", "series": ["Core levels of the products of the adsorption of trimethylsilyl compounds, Me3SiX, on bare θ-TaN(0001), ending in Ta, changing the group X", "Core levels of the products of the adsorption of SiMe3Cl on the bare close-packed faces of TiN, TaN and WC, changing the compound"], "slab": "The slab was cut from the bulk crystal, with 7 atomic layers, and Ta outermost on both sides. The lowest 3 are held at the bulk's places. Here its cell has 48 Ta, 36 N, Si, 3 C, 9 H and Cl in all, on 0.89 nm², which makes 1.12 of the added species per nm². θ-TaN has the structure of WC, and isn't the usual hexagonal phase, ε. Barrier films are mostly cubic or amorphous. The clean face is metastable, as a rearranged form of a slab of 84 atoms lies about 2.9 eV lower in r²SCAN+rVV10.", "definition": "A binding energy is the energy that takes one electron out of that atom's core shell, with the other electrons relaxed and the nuclei held, as in the main line of an X-ray photoelectron spectrum (XPS). It counts from the Fermi level. For a shift from a gas, the clean face's work function is added. A shift is this line less the other, so that a positive one is a higher binding energy. Its initial-state part is the change in the depth of the shell's Kohn–Sham level without a hole, and its final-state part is the rest, which is negative where the hole is better screened. Satellites, multiplets and vibrations are left out.", "method": "Plane-wave PAW DFT in VASP 6.6.1, in r²SCAN, RPBE and PBEsol, all on that one structure, with a cutoff of 450 eV, real-space projectors, Gaussian smearing of 0.15 eV, a shifted 3×3 mesh, and the Coulomb kernel cut off across the vacuum. The PAW files are Ta_pv, N_GW, Si_GW, C, H and Cl_GW. Each energy is the difference of two self-consistent total energies, with and without the hole (ΔSCF). The hole is spherical and has no spin, and the rest of the core is frozen. The runs have no spin. The electron goes to the Fermi level. Our own classical correction, for a charge and its mirror image with the calculated dipole, takes out the repulsion of the hole's periodic images. Charges are Bader's, from critic2, and count the hole's own. They're only a rough guide to a shift, since a hole makes its atom's basin swell, and the border between two atoms of one element moves easily. So a species' gain of Bader electrons overstates what the hole draws from the slab, most of all where its atom is bonded to the surface. A bond here is a distance within about 0.4 Å of the sum of two covalent radii. For H that is 0.3 Å, so a line's fragment may be named without an H that bridges to the surface.", "scale": "The calculation gives only differences, so each functional is made to match one measured line of each element, which no shift depends on: Si 2p3/2 at 107.1 eV in SiH4 gas (our estimate from the 107.3 eV that Ozaki et al., 2016 give for Si 2p, which we take for the doublet's centre); Cl 2p3/2 at 207.39 eV in HCl gas (as given by Beach, 1985); C 1s at 290.84 eV in CH4 gas (as given by Wang and Chong, 2025); Ta 4f7/2 at 21.6 eV from the Fermi level in tantalum (as given by the X-Ray Data Booklet); N 1s at 405.52 eV in NH3 gas (as given by Jana and Herbert, 2023).", "known_errors": "Our lab check was on faces of metals, clean and with atoms or small molecules. r²SCAN missed 19 measured shifts of the substrate's own top atoms by 0.07 eV on average, or 20% of their mean size (RPBE by 0.06 eV and PBEsol by 0.06 eV), and by 0.1 at most, and had the right sign in 15 of the 15 of 0.2 eV or more. It missed 34 binding energies by 0.20 eV on average, or 0.05% (RPBE by 0.26 eV and PBEsol by 0.27 eV), and by 0.7 at most. In a change of those from one species or surface to another it missed by 0.29 eV, or 23% of the changes' mean size. That met our own marks. It had no case like this one, with such a species on this sort of substrate, so these values' errors may be larger. The scale of Ta is set in a metallic crystal, and carries over to other materials less well. On such scales r²SCAN's binding energies of gases were off from measurements by -0.1 to +0.1 eV for Sn, -1.2 to -0.3 eV for Ti, -1.1 to -0.3 eV for Cr, +0.3 to +0.4 eV for Fe and +0.2 to +0.9 eV for Co (at most 0.3%), and no other element was tested. A distance between such a line and another element's has that error too, and shifts between like compounds should be surer. On the molecules by which we chose the PAW files, r²SCAN's shifts differed on average from those of all-electron PySCF, whose whole core relaxes, by 0.18 eV for Si (7%; 6 molecules; 0.11 eV in the final-state part alone), 0.09 eV for Cl (3%; 7 molecules; 0.03 eV in the final-state part alone), 0.05 eV for C (1%; 10 molecules; 0.03 eV in the final-state part alone), 0.19 eV for Ta (6%; 3 molecules; 0.07 eV in the final-state part alone) and 0.04 eV for N (1%; 8 molecules; 0.02 eV in the final-state part alone). In tests on Al, Cu or Ru, a line moved by 0.02 eV on average and 0.07 at most with the holes twice as far apart, at the same coverage (6 holes, in PBEsol); by 0.01 eV on average and 0.02 at most with a finer k-mesh (6 holes, in PBEsol); by 0.04 eV on average and 0.14 at most with a cutoff of 600 eV and exact projectors (6 holes, in r²SCAN). At the top of a tall species the holes' distance moved one by 0.11 eV. No thicker slab of a metal was tested. No shift of a surface species from a free molecule was checked against measurements, and such a one also has the error of the face's vacuum level. The lines are for this coverage, and include the field of the species in the other cells. In three PBEsol tests outside metals, a quarter of the coverage moved a line by 0.14 to 0.37 eV, or 14 to 27% of the species' change to the vacuum level. A line also depends on its structure: bonds 0.02 Å shorter moved one molecule's Hf 4f by 0.22 eV.", "substrate": {"about": "Its own lines are of a hole in a supercell of 128 atoms of the bulk crystal, at the slab's calculated lattice. The scales' crystals have lattices of their own, so even a pure metal's line can differ a little from the one that sets its scale.", "binding_energy_eV": {"Ta 4f7/2": {"r²SCAN": 23.52, "RPBE": 23.37, "PBEsol": 23.3}, "N 1s": {"r²SCAN": 397.9, "RPBE": 398.02, "PBEsol": 398.23}}, "clean_face's_work_function_eV": {"r²SCAN": 5.14, "RPBE": 4.93, "PBEsol": 5.16}, "work_function_with_the_species_in_r²SCAN_eV": 3.9}, "lines": [{"line": "Si 2p3/2", "atom": "Si1", "which_is": "Si in C2H6Si, bonded to 2 C, and to 3 Ta of the surface", "atoms_like_it_with_itself": 1, "bond_lengths_ang": {"C": [1.88, 1.91], "surface Ta": [2.62, 2.65, 2.66]}, "height_over_the_clean_face's_outermost_heavy_atom_ang": 2.1, "binding_energy_eV": {"r²SCAN": 99.35, "RPBE": 99.4, "PBEsol": 99.49}, "shifts": [{"from": "free SiMe3Cl's Si bonded to 3 C and Cl", "eV": {"r²SCAN": -2.43, "RPBE": -2.47, "PBEsol": -2.25}, "initial-state_part_in_r²SCAN_eV": 1.01, "final-state_part_in_r²SCAN_eV": -3.44}], "in_r²SCAN": {"bader_charge_without_and_with_the_hole_e": [0.97, 0.21], "species'_gain_of_bader_electrons_with_the_hole": 1.11, "correction_for_the_hole's_images_already_included_eV": 0.0}}, {"line": "Cl 2p3/2", "atom": "Cl2", "which_is": "Cl, bonded to 3 Ta of the surface", "atoms_like_it_with_itself": 1, "bond_lengths_ang": {"surface Ta": [2.49, 2.58, 2.65]}, "height_over_the_clean_face's_outermost_heavy_atom_ang": 1.9, "binding_energy_eV": {"r²SCAN": 199.7, "RPBE": 199.77, "PBEsol": 199.83}, "shifts": [{"from": "free SiMe3Cl's Cl bonded to Si", "eV": {"r²SCAN": -0.48, "RPBE": -0.55, "PBEsol": -0.34}, "initial-state_part_in_r²SCAN_eV": 2.75, "final-state_part_in_r²SCAN_eV": -3.23}], "in_r²SCAN": {"bader_charge_without_and_with_the_hole_e": [-0.73, -0.19], "species'_gain_of_bader_electrons_with_the_hole": 0.58, "correction_for_the_hole's_images_already_included_eV": 0.0}}, {"line": "C 1s", "atom": "C3", "which_is": "C in CH3, bonded to 3 H, and to 3 Ta of the surface", "atoms_like_it_with_itself": 1, "bond_lengths_ang": {"H": [1.12, 1.12, 1.14], "surface Ta": [2.29, 2.42, 2.49]}, "height_over_the_clean_face's_outermost_heavy_atom_ang": 1.7, "binding_energy_eV": {"r²SCAN": 284.35, "RPBE": 284.4, "PBEsol": 284.46}, "shifts": [{"from": "free SiMe3Cl's C bonded to 3 H and Si", "eV": {"r²SCAN": -0.65, "RPBE": -0.78, "PBEsol": -0.58}, "initial-state_part_in_r²SCAN_eV": 2.62, "final-state_part_in_r²SCAN_eV": -3.27}], "in_r²SCAN": {"bader_charge_without_and_with_the_hole_e": [-0.75, -1.34], "species'_gain_of_bader_electrons_with_the_hole": 0.66, "correction_for_the_hole's_images_already_included_eV": 0.0}}, {"line": "C 1s", "atom": "C4", "which_is": "C in C2H6Si, bonded to 3 H and Si, and to Ta of the surface", "atoms_like_it_with_itself": 1, "bond_lengths_ang": {"H": [1.09, 1.09, 1.13], "Si": [1.91], "surface Ta": [2.62]}, "height_over_the_clean_face's_outermost_heavy_atom_ang": 2.7, "binding_energy_eV": {"r²SCAN": 283.79, "RPBE": 283.86, "PBEsol": 283.91}, "shifts": [{"from": "free SiMe3Cl's C bonded to 3 H and Si", "eV": {"r²SCAN": -1.21, "RPBE": -1.32, "PBEsol": -1.13}, "initial-state_part_in_r²SCAN_eV": 1.78, "final-state_part_in_r²SCAN_eV": -2.99}], "in_r²SCAN": {"bader_charge_without_and_with_the_hole_e": [-0.76, -1.42], "species'_gain_of_bader_electrons_with_the_hole": 0.71, "correction_for_the_hole's_images_already_included_eV": -0.03}}, {"line": "C 1s", "atom": "C5", "which_is": "C in C2H6Si, bonded to 3 H and Si", "atoms_like_it_with_itself": 1, "bond_lengths_ang": {"H": [1.09, 1.09, 1.09], "Si": [1.88]}, "height_over_the_clean_face's_outermost_heavy_atom_ang": 3.7, "binding_energy_eV": {"r²SCAN": 284.06, "RPBE": 284.12, "PBEsol": 284.14}, "shifts": [{"from": "free SiMe3Cl's C bonded to 3 H and Si", "eV": {"r²SCAN": -0.94, "RPBE": -1.06, "PBEsol": -0.9}, "initial-state_part_in_r²SCAN_eV": 1.36, "final-state_part_in_r²SCAN_eV": -2.3}], "in_r²SCAN": {"bader_charge_without_and_with_the_hole_e": [-0.75, -1.36], "species'_gain_of_bader_electrons_with_the_hole": 0.75, "correction_for_the_hole's_images_already_included_eV": -0.11}}, {"line": "Ta 4f7/2", "atom": "Ta6", "which_is": "surface Ta bonded to 3 N and H, and to C and Si of the species", "atoms_like_it_with_itself": 2, "bond_lengths_ang": {"N": [2.24, 2.24, 2.26], "H": [2.26], "species C": [2.49], "species Si": [2.66]}, "height_over_the_clean_face's_outermost_heavy_atom_ang": 0.0, "binding_energy_eV": {"r²SCAN": 22.73, "RPBE": 22.69, "PBEsol": 22.68}, "shifts": [{"from": "the substrate's own line", "eV": {"r²SCAN": -0.79, "RPBE": -0.67, "PBEsol": -0.62}, "initial-state_part_in_r²SCAN_eV": -0.39, "final-state_part_in_r²SCAN_eV": -0.4}], "in_r²SCAN": {"bader_charge_without_and_with_the_hole_e": [1.08, 0.46], "range_of_the_like_atoms'_initial-state_shifts_from_this_one_eV": [0.0, 0.14], "correction_for_the_hole's_images_already_included_eV": 0.0}}, {"line": "Ta 4f7/2", "atom": "Ta7", "which_is": "surface Ta bonded to 3 N and H, and to C of the species", "atoms_like_it_with_itself": 2, "bond_lengths_ang": {"N": [2.2, 2.24, 2.25], "H": [2.25], "species C": [2.29]}, "height_over_the_clean_face's_outermost_heavy_atom_ang": 0.0, "binding_energy_eV": {"r²SCAN": 22.7, "RPBE": 22.64, "PBEsol": 22.63}, "shifts": [{"from": "the substrate's own line", "eV": {"r²SCAN": -0.82, "RPBE": -0.72, "PBEsol": -0.68}, "initial-state_part_in_r²SCAN_eV": -0.41, "final-state_part_in_r²SCAN_eV": -0.41}], "in_r²SCAN": {"bader_charge_without_and_with_the_hole_e": [1.05, 0.41], "range_of_the_like_atoms'_initial-state_shifts_from_this_one_eV": [0.0, 0.06], "correction_for_the_hole's_images_already_included_eV": 0.0}}, {"line": "Ta 4f7/2", "atom": "Ta8", "which_is": "surface Ta bonded to 3 N, and to Si and Cl of the species", "atoms_like_it_with_itself": 1, "bond_lengths_ang": {"N": [2.23, 2.24, 2.26], "species Si": [2.62], "species Cl": [2.65]}, "height_over_the_clean_face's_outermost_heavy_atom_ang": 0.0, "binding_energy_eV": {"r²SCAN": 22.67, "RPBE": 22.64, "PBEsol": 22.64}, "shifts": [{"from": "the substrate's own line", "eV": {"r²SCAN": -0.86, "RPBE": -0.73, "PBEsol": -0.67}, "initial-state_part_in_r²SCAN_eV": -0.45, "final-state_part_in_r²SCAN_eV": -0.41}], "in_r²SCAN": {"bader_charge_without_and_with_the_hole_e": [1.03, 0.42], "correction_for_the_hole's_images_already_included_eV": 0.0}}, {"line": "Ta 4f7/2", "atom": "Ta9", "which_is": "surface Ta bonded to 3 N, and to Cl of the species", "atoms_like_it_with_itself": 2, "bond_lengths_ang": {"N": [2.22, 2.23, 2.27], "species Cl": [2.58]}, "height_over_the_clean_face's_outermost_heavy_atom_ang": 0.0, "binding_energy_eV": {"r²SCAN": 22.72, "RPBE": 22.68, "PBEsol": 22.68}, "shifts": [{"from": "the substrate's own line", "eV": {"r²SCAN": -0.8, "RPBE": -0.68, "PBEsol": -0.62}, "initial-state_part_in_r²SCAN_eV": -0.29, "final-state_part_in_r²SCAN_eV": -0.51}], "in_r²SCAN": {"bader_charge_without_and_with_the_hole_e": [0.97, 0.35], "correction_for_the_hole's_images_already_included_eV": 0.0}}], "agreement_of_the_functionals": {"shifts_whose_sign_they_agree_on": 9, "shifts_whose_sign_they_disagree_on": 0, "their_mean_span": "0.19 eV, or 19% of the shifts' mean size"}, "clean_face's_top_atoms'_binding_energies_in_r²SCAN_eV": ["Ta bonded to 3 N, 0.0 Å deep: 22.60", "Ta bonded to 6 N, 2.9 Å deep: 23.29"], "structure": {"about": "In Å, with z along the outward normal. The atoms with lines are numbered, and the rest of the species and the slab's nearest atoms follow.", "cell_ang": [[10.15, 0.0, 0.0], [-5.075, 8.79, 0.0], [0.0, 0.0, 23.0]], "atoms": ["Si1 0.00 0.00 0.00", "Cl2 -2.61 -1.54 -0.12", "C3 2.74 1.58 -0.36", "C4 0.89 -1.57 0.63", "C5 -0.47 0.81 1.63", "Ta6 0.89 1.47 -2.03", "Ta7 3.41 2.94 -2.07", "Ta8 -1.64 0.02 -2.04", "Ta9 -1.66 -2.98 -2.04", "H 1.69 1.62 0.08", "H 3.18 0.65 0.10", "H 3.26 2.44 0.12", "H 1.71 -1.24 1.28", "H 0.16 -2.14 1.22", "H 1.37 -2.35 -0.03", "H -1.13 0.15 2.20", "H 0.42 0.99 2.24", "H -0.98 1.76 1.46", "Ta 0.93 -1.50 -1.98", "N 1.75 2.94 -3.52", "N -0.79 -4.38 -3.53", "N -0.80 1.47 -3.50", "N -3.33 -2.93 -3.52", "N -0.79 -1.46 -3.49", "N 1.75 0.00 -3.49", "N 4.28 1.48 -3.53", "N -3.35 0.00 -3.52", "Ta 3.49 0.03 -2.05", "Ta -4.18 -1.43 -2.05", "Ta 3.44 2.94 -4.94", "Ta -1.64 -2.92 -4.93", "Ta -1.64 0.01 -4.92", "Ta 0.90 1.47 -4.92", "Ta -4.15 1.51 -2.08", "Ta 0.89 -4.39 -2.08", "Ta -4.22 -4.40 -2.07", "Ta -1.65 2.96 -2.06", "Ta -6.69 -2.92 -2.08", "N 1.75 -2.92 -3.52"]}, "run_times": ["the ground state of a slab in VASP, in PBEsol and then RPBE and then r²SCAN (98 atoms): 1,498 s on 16 vCPUs (AMD EPYC).", "a core hole of a slab in VASP, in PBEsol and then RPBE and then r²SCAN, 9 runs (98 atoms): 1,429 to 3,347 s each on 16 vCPUs (AMD EPYC, Intel Xeon)."]}